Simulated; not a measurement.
{"formula": "C38H30S2", "space_group": "P-1", "property": "relaxed structure and formation energy", "method": {"name": "r²SCAN+rVV10", "program": "dft", "known_error": "On molecular and organic crystals with hydrogen in our tests, none with a Hubbard U, it put 14 formation energies 0.1 eV per atom below their measured enthalpies, and made volumes 5% too small, on average. Its competing phases and elements may have used any of our builds. Put on one zero, their energies agreed within 0.13 meV per atom in nine of ten, but about one magnetic run in fifty ended in another state."}, "notes": ["The hull is built from a list of measured and predicted phases of these elements, in the same method. Most of those were relaxed by a learned potential and then loosely by DFT, which in a few left the potential's cell as it was.", "The formation energy leaves out zero-point energy, which matters with so much hydrogen.", "The cohesive energy is relative to free atoms, and not to free molecules.", "An organic compound can lie far above the hull and still keep, since its bonds change only over high barriers.", "The groups are judged by their atoms' distances, and leave out bonds to metals.", "A label such as C1 counts that element's sites, in the structure's order.", "The formation energy is relative to graphite, H₂ molecules and orthorhombic S₈.", "Our list of phases has no other structure of this formula, so none was compared."], "caution": "Some of these results are doubtful; see the notes after them.", "values": {"formation_energy_eV_per_atom": 0.009, "energy_above_hull_meV_per_atom": 147, "cohesive_energy_eV_per_atom": 5.26, "band_gap_eV": 1.11, "gap_is_direct": false, "least_direct_gap_eV": 1.12, "density_g_per_cm3": 1.38, "volume_Å3_per_atom": 9.47, "magnetic_order": "none", "covalent_groups_of_non_metals_per_formula_unit": {"C38H30S2": 1}, "dimensions_of_bonding": 0, "is_polar": false, "nearest_neighbours_Å": {"C–H": 1.08, "C–C": 1.36, "C–S": 1.74}, "neighbours": {"C1, C3, C6, C7, C8, C10, C14 and C17": "3 C at 1.36 to 1.50 Å", "C2, C4, C9, C11, C13 and C16": "1 H at 1.08 to 1.09 Å and 2 C at 1.38 to 1.40 Å (C–C–C 119 to 122°)", "C5, C12 and C15": "3 H at 1.09 Å and 1 C at 1.50 Å", "C18 and C19": "2 C at 1.36 to 1.45 Å (111 to 113° apart) and 1 S at 1.74 to 1.75 Å", "H1, H2, H3, H4, H5, H6, H7, H8, H9, H10, H11, H12, H13, H14 and H15": "1 C at 1.08 to 1.09 Å", "S": "2 C at 1.74 and 1.75 Å (90° apart)"}, "lowest_mixture_of_other_formulas": [{"formula": "CH4", "space_group": "I-43m", "share_of_atoms": 0.536, "formation_energy_eV_per_atom": -0.258, "structure_is_from": "the Materials Project"}, {"formula": "C", "share_of_atoms": 0.436}, {"formula": "S", "share_of_atoms": 0.029}], "energy_above_that_mixture_meV_per_atom": 147}, "structure": {"cell": {"a": 6.643, "b": 7.882, "c": 12.85, "alpha": 83.31, "beta": 90.87, "gamma": 83.2}, "sites": [["C", "2i", 0.0309, 0.0262, 0.1933], ["C", "2i", 0.0552, 0.7381, 0.9473], ["C", "2i", 0.0772, 0.1233, 0.098], ["C", "2i", 0.1509, 0.9307, 0.7591], ["C", "2i", 0.18, 0.5134, 0.2158], ["C", "2i", 0.1959, 0.8861, 0.2228], ["C", "2i", 0.2117, 0.7652, 0.3194], ["C", "2i", 0.2135, 0.5868, 0.3164], ["C", "2i", 0.2371, 0.6949, 0.8979], ["C", "2i", 0.2307, 0.8279, 0.417], ["C", "2i", 0.2328, 0.4771, 0.4097], ["C", "2i", 0.2424, 0.0152, 0.4236], ["C", "2i", 0.248, 0.7129, 0.5086], ["C", "2i", 0.2483, 0.5368, 0.5068], ["C", "2i", 0.2668, 0.4139, 0.6054], ["C", "2i", 0.2841, 0.7904, 0.8052], ["C", "2i", 0.2713, 0.0447, 0.067], ["C", "2i", 0.3339, 0.8995, 0.1448], ["C", "2i", 0.4123, 0.0646, 0.9919], ["H", "2i", 0.0196, 0.6645, 0.0198], ["H", "2i", 0.0312, 0.566, 0.1808], ["H", "2i", 0.0946, 0.0925, 0.4091], ["H", "2i", 0.1904, 0.0064, 0.6879], ["H", "2i", 0.2423, 0.4813, 0.6745], ["H", "2i", 0.1561, 0.3222, 0.6042], ["H", "2i", 0.1821, 0.374, 0.23], ["H", "2i", 0.23, 0.3406, 0.4066], ["H", "2i", 0.2643, 0.7621, 0.5834], ["H", "2i", 0.2982, 0.0356, 0.501], ["H", "2i", 0.2927, 0.5425, 0.1573], ["H", "2i", 0.3429, 0.5868, 0.9322], ["H", "2i", 0.344, 0.0672, 0.3651], ["H", "2i", 0.4272, 0.7557, 0.7688], ["H", "2i", 0.4177, 0.3409, 0.6134], ["S", "2i", 0.4308, 0.2097, 0.8807]], "relaxed_in": "r²SCAN+rVV10", "before_relaxation": {"source": "a measured one from the Crystallography Open Database", "space_group": "P-1", "cell": {"a": 7.073, "b": 7.997, "c": 12.843, "alpha": 83.77, "beta": 88.01, "gamma": 79.97}, "sites": [["C", "2i", 0.038, 0.0133, 0.1916], ["C", "2i", 0.0472, 0.7513, 0.944], ["C", "2i", 0.0842, 0.1128, 0.0989], ["C", "2i", 0.1361, 0.9489, 0.7597], ["C", "2i", 0.2027, 0.5098, 0.2118], ["C", "2i", 0.206, 0.8774, 0.2195], ["C", "2i", 0.2193, 0.7569, 0.3164], ["C", "2i", 0.2228, 0.5827, 0.313], ["C", "2i", 0.2253, 0.7141, 0.8943], ["C", "2i", 0.2344, 0.8187, 0.4137], ["C", "2i", 0.239, 0.4739, 0.4058], ["C", "2i", 0.2456, 0.0036, 0.4211], ["C", "2i", 0.2483, 0.7047, 0.5049], ["C", "2i", 0.2501, 0.5347, 0.5032], ["C", "2i", 0.2671, 0.4137, 0.6019], ["C", "2i", 0.2702, 0.8112, 0.8048], ["C", "2i", 0.2774, 0.0404, 0.0669], ["C", "2i", 0.3397, 0.8947, 0.1445], ["C", "2i", 0.4104, 0.0634, 0.9929], ["H", "2i", 0.0169, 0.6846, 0.0061], ["H", "2i", 0.079, 0.5617, 0.1806], ["H", "2i", 0.1238, 0.0751, 0.3988], ["H", "2i", 0.1663, 0.0139, 0.6969], ["H", "2i", 0.2028, 0.4725, 0.6599], ["H", "2i", 0.2064, 0.3154, 0.5921], ["H", "2i", 0.2088, 0.386, 0.2254], ["H", "2i", 0.2427, 0.3552, 0.4028], ["H", "2i", 0.2568, 0.7476, 0.5704], ["H", "2i", 0.2701, 0.0197, 0.4937], ["H", "2i", 0.3071, 0.5341, 0.1634], ["H", "2i", 0.3171, 0.6204, 0.9225], ["H", "2i", 0.3501, 0.0363, 0.3755], ["H", "2i", 0.3935, 0.785, 0.7729], ["H", "2i", 0.403, 0.3744, 0.618], ["S", "2i", 0.4277, 0.2092, 0.8828]]}}, "measured": ["Measured at 173 K: a = 7.073 Å, b = 7.997 Å, c = 12.843 Å, α = 83.77°, β = 88.01° and γ = 79.97° (Shi et al., Chem. Sci., 2014; COD 1517101). The relaxed volume is 6.7% smaller. In the measured cell, the relaxed fractional coordinates put every atom but H within 0.18 Å of its measured place, and every H within 0.39 Å. A measured place of H is often rough, above all where it was found with X-rays, which hardly see H and put it too near the atom that it is bonded to."], "notes_on_the_results": {"notes": ["DFT reaches this structure both by itself and after a learned potential has taken the relaxation's first steps. No distortion of lower symmetry was looked for, except any that an order of spins or orbitals brings, so the crystal may be unstable against one.", "Its volume ends 7% smaller and its cell's a ends 6% shorter than in the measured structure from which it began. The calculation leaves out thermal and zero-point expansion.", "The strongest bonds, judged by their lengths, form separate C₃₈H₃₀S₂ groups, and the shortest contact between those is H–H at 2.12 Å. Between atoms other than H it is C–C at 3.32 Å.", "No moments survive from a start with parallel spins.", "The band gap is indirect, from the zone-boundary point k = (0, 0, 0.5) to the zone-boundary point k = (0.5, 0.5, 0). The least direct gap lies at the zone-boundary point k = (0, 0, 0.5). Here k is in the reciprocal axes of the conventional cell.", "In our tests on crystals of molecules, so narrow a gap in r²SCAN+rVV10 was typically 25 to 40% narrower than HSE06's, which may itself be too narrow."]}, "run_times": {"relaxation_and_ground_state": ["The learned potential PET-MAD, first guess at the structure, which DFT may not use (70 atoms): 46 s on 4 vCPUs (Intel Xeon).", "r²SCAN+rVV10 single point, 2 runs (70 atoms, 18 k-points, spin-polarised): 17 to 18 s each on 16 vCPUs (Intel Xeon).", "r²SCAN+rVV10 relaxation, 5 runs (70 atoms): from 9 s (12 k-points, 2 steps) to 38 s (18 k-points, 13 steps) on 16 vCPUs, summing to 1.7 min.", "r²SCAN+rVV10 single point with band energies, 3 runs (70 atoms, 18 k-points): from 16 s (bands at 15 k-points) to 36 s (bands at 73 k-points) on 16 vCPUs (Intel Xeon), summing to 78 s.", "Together these used 61 vCPU-minutes."]}}